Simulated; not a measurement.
{"formula": "Ba2Sr3Zn2", "space_group": "Cmmm", "property": "orbital make-up of the electronic states", "method": {"name": "r²SCAN, with Löwdin's projections of the states", "program": "our DFT code", "known_error": "In our tests on 61 crystals, our DFT code and VASP agreed within 0.05 eV on a centre and 1 point on a share nine times in ten, but another choice of orbitals often changes a share by 10 to 60% of itself, and typically moves a centre by 0.1 eV, or by 0.3 for an early metal's d and 0.7 for a metal's p."}, "notes": ["Our DFT code projects the states on free atoms' orbitals, made orthogonal by Löwdin's method, and our own script averages over energy, so counts and shares are approximate.", "A shell's centre is the mean energy of the middle 80% of its filled states, over all its element's atoms, and its marks are the means around their 10% and 90% points. Its count includes its share of the bonds, so a formally empty shell has one too.", "In our tests against measurement (in arXiv:1505.05245 and arXiv:2007.11150), r²SCAN put the d states of Zn and Cd 1.6 to 3.2 eV too high.", "Energies are from the Fermi level, and states are counted down to −17 eV. A shell may have gaps between its marks, so its centre is a mean and needn't be a level. Weight in a distant band can pull a mark far out, and the centre too.", "Densities of states are of both spins, and are converged to about 5%, except beside narrow peaks and in dips. Those at the Fermi level are averaged over about 0.1 eV, so beside a steep edge they take in its tail.", "The rest of the states lies in shells that aren't named, such as most elements' outer s, or in no orbital, as between the atoms. Most metals' empty p shells aren't projected on, so their neighbours' counts and shares take in part of that weight.", "The empty d shells of Ba and Sr are projected on for the shares, and not for the counts.", "The d shells of Ba and Sr are wide enough to take in part of the neighbours' states, so their weight at the Fermi level can be too high.", "These states are calculated without spin–orbit coupling, which would split Ba 5p."], "values": {"filled_shells": {"Ba 5p": {"electrons_per_atom": 6.0, "centre_eV": -14.47, "lower_mark_eV": -14.7, "upper_mark_eV": -14.2}, "Zn 3d": {"electrons_per_atom": 10.0, "centre_eV": -7.13, "lower_mark_eV": -7.2, "upper_mark_eV": -7.1}}, "states_at_the_fermi_level_per_eV_per_atom": 1.03, "mean_states_per_eV_per_atom_in_ranges_from_the_fermi_level": {"−1.5 to 0 eV": 0.8, "−0.3 to 0 eV": 1.15, "0 to 0.3 eV": 0.79, "0 to 1.5 eV": 1.05}, "shares_at_the_fermi_level_percent": {"Sr 4d": 42, "Ba 5d": 30, "the rest": 28}, "states_at_the_fermi_level_per_eV_per_atom_of_its_element": {"Ba 5d": 1.09, "Sr 4d": 1.0, "Zn 3d": 0.007}}, "structure": {"cell": {"a": 4.064, "b": 36.649, "c": 4.025}, "sites": [["Ba", "4i", 0, 0.1942, 0], ["Sr", "2c", 0.5, 0, 0.5], ["Sr", "4i", 0, 0.0908, 0], ["Zn", "4j", 0, 0.3606, 0.5]], "relaxed_in": "r²SCAN", "starting_structure": "a calculated one from the Alexandria database"}, "ground_state": {"method": "r²SCAN", "program": "our DFT code", "energy_above_hull_meV_per_atom": 25, "magnetic_order": "none"}, "notes_on_the_results": {"notes": ["Within 1.5 eV of the Fermi level the density of states, per eV and atom and averaged over about 0.1 eV, is highest (1.48) at +0.80 eV. Within 1.5 eV of the Fermi level it is lowest (0.40) at the lower end of that range."]}, "run_times": {"this_property": ["Our DFT code, r²SCAN single point with density of states, 2 runs (7 atoms, 9×9×9 k-mesh, 16×16×16 k-mesh for the density of states): 66 to 72 s each on 16 vCPUs (AMD EPYC).", "Of these, the runs added for the analysis of the shells (methods run: r²SCAN) used 18 vCPU-minutes.", "Of these, the runs added for the analysis of the Fermi level (methods run: r²SCAN) used 19 vCPU-minutes.", "A calculation may also rest on runs that weren't added for it."]}}